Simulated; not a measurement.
{"formula": "SrIrCuGa", "space_group": "R3m", "property": "electric field gradients and quadrupole couplings", "method": {"name": "r²SCAN", "program": "dft", "known_error": "These runs use's own PAW data, which differ from the ground state's."}, "notes": ["The gradients are for atoms at rest. Vzz is the tensor's principal value of largest size. A coupling is the size of eQVzz/h, for the isotope's tabulated quadrupole moment Q (Stone, IAEA, INDC(NDS)-0833, 2021).", "Spin–orbit coupling is left out, which can move the gradients at and beside Ir. In our tests it moved some heavy elements' by next to nothing, and Bi's in Bi₂Se₃ by over half."], "caution": "Some of these results are doubtful; see the notes after them.", "structure": {"cell": {"a": 4.308, "c": 15.968}, "sites": [["Sr", "3a", 0, 0, 0], ["Ir", "3a", 0, 0, 0.1921], ["Cu", "3a", 0, 0, 0.8136], ["Ga", "3a", 0, 0, 0.5156]], "relaxed_in": "r²SCAN", "starting_structure": "a calculated one from the Alexandria database"}, "values": {"sites": {"Sr": {"Vzz_1e21_V_per_m2": -9.38, "asymmetry": 0.0, "isotope": "87Sr", "quadrupole_coupling_size_MHz": 69.2, "highest_NQR_line_MHz": 11.5}, "Ir": {"Vzz_1e21_V_per_m2": 22.5, "asymmetry": 0.0, "Vzz_axis": "along c", "isotope": "191Ir", "quadrupole_coupling_size_MHz": 444, "highest_NQR_line_MHz": 222}, "Cu": {"Vzz_1e21_V_per_m2": 6.45, "asymmetry": 0.0, "isotope": "63Cu", "quadrupole_coupling_size_MHz": 34.3, "highest_NQR_line_MHz": 17.2}, "Ga": {"Vzz_1e21_V_per_m2": 14.2, "asymmetry": 0.0, "isotope": "69Ga", "quadrupole_coupling_size_MHz": 58.8, "highest_NQR_line_MHz": 29.4}}}, "ground_state": {"method": "r²SCAN", "program": "dft", "energy_above_hull_meV_per_atom": 58, "magnetic_order": "none"}, "notes_on_the_results": {"notes": ["By Löwdin's projections in the DFT code, Ir's d orbitals hold 8.29 electrons, and dxy + dx²−y² − (dxz + dyz)/2 − dz² is −0.20, with z along the axis of Vzz. These counts move charge from anions to cations, so they compare only between sites with like neighbours, and to about 0.03 electron. A positive imbalance makes Vzz more positive, but uneven p orbitals, which aren't counted, often outweigh it.", "The gradient at Ir is less sure than the known error says.", "At Sr, Cu and Ga, a coarser mesh of k-points may change the gradient by up to a quarter, or by 0.04 × 10²¹ V/m² where it is small."]}, "run_times": {"this_property": ["r²SCAN single point with electric field gradients (4 atoms, 12,544 k-points): 3.0 min on 4 vCPUs (Intel Xeon).", "r²SCAN single point with electric field gradients on a coarser k-mesh as a check (4 atoms, 5,324 k-points): 97 s on 4 vCPUs (Intel Xeon).", "r²SCAN single point (4 atoms, 2,560 k-points): 46 s on 4 vCPUs (AMD EPYC).", "Together these used 22 vCPU-minutes."]}}